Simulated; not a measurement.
{"formula": "RaAgF4", "space_group": "I4/mcm", "property": "relaxed structure and formation energy", "method": {"name": "r²SCAN", "program": "dft", "known_error": "On oxides and halides in our tests, it missed measured formation enthalpies by 0.07 eV per atom and volumes by 1% on average."}, "notes": ["A learned potential took the relaxation's first steps, and DFT finished it. No distortion of lower symmetry was looked for, except any that an order of spins or orbitals brings, so the crystal may be unstable against one.", "The values with spin–orbit coupling rest on a further run, with no atom moved and the spins started along c. All the others leave it out.", "The hull is built from a list of measured and predicted phases of these elements, in the same method. Most of those were relaxed by a learned potential and then loosely by DFT, which in a few left the potential's cell as it was.", "In our tests the cohesive energies of 22 transition metals missed by 0.4 eV per atom on average, and a compound carries its elements' errors in proportion.", "The formation energy is relative to fcc Ag, bcc Ra and F₂ molecules.", "Nearly all the compounds of Ra from which the hull is built are copies of like elements' compounds, so a missing competing phase is likelier than usual.", "Radium has no stable isotope, so this crystal is radioactive.", "Its gap is called direct or indirect in the zone of the magnetic cell, which is twice as large as the crystal's primitive cell and folds its bands.", "r²SCAN can choose the wrong magnetic order, or give one to a crystal that really has none."], "caution": "Some of these results are doubtful; see the notes after them.", "values": {"formation_energy_eV_per_atom": -2.706, "energy_above_hull_meV_per_atom": 8, "cohesive_energy_eV_per_atom": 4.01, "band_gap_eV": 1.3, "gap_is_direct": false, "least_direct_gap_eV": 1.41, "density_g_per_cm3": 6.0, "volume_Å3_per_atom": 18.89, "magnetic_order": "antiferromagnetic", "kind_of_order_is_decided_in_this_method": true, "net_moment_μB_per_formula_unit": 0.0, "formation_energy_with_spin_orbit_eV_per_atom": -2.706, "band_gap_with_spin_orbit_eV": 1.23, "dimensions_of_bonding": 3, "is_polar": false, "nearest_neighbours_Å": {"Ag–F": 2.09, "Ra–F": 2.74}, "neighbours": {"Ag": "4 F at 2.09 Å [AgF₄ square]", "Ra": "8 F at 2.74 Å [RaF₈ square antiprism]", "F": "1 Ag at 2.09 Å and 2 Ra at 2.74 Å"}, "lowest_mixture_of_other_formulas": [{"formula": "Ra2AgF6", "space_group": "Cmce", "share_of_atoms": 0.75, "formation_energy_eV_per_atom": -3.176, "structure_is_by_analogy": true}, {"formula": "AgF2", "space_group": "Pbca", "share_of_atoms": 0.25, "formation_energy_eV_per_atom": -1.328, "structure_is_from": "the Materials Project"}], "energy_above_that_mixture_meV_per_atom": 8}, "structure": {"cell": {"a": 6.242, "c": 11.637}, "sites": [["Ag", "4d", 0, 0.5, 0], ["Ra", "4a", 0, 0, 0.25], ["F", "16l", 0.1713, 0.6713, 0.1234]], "relaxed_in": "r²SCAN", "before_relaxation": {"source": "a guess, made by putting other elements into another crystal's structure, with its cell estimated from like compounds, by learned potentials and a fit to DFT's volumes", "space_group": "I4/mcm", "cell": {"a": 6.144, "c": 11.489}, "sites": [["Ag", "4d", 0, 0.5, 0], ["Ra", "4a", 0, 0, 0.25], ["F", "16l", 0.2012, 0.7012, 0.1229]]}}, "notes_on_the_results": {"notes": ["Through its 4 F, Ag shares corners with 8 Ra. Through its 8 F, Ra shares edges with 4 Ra, and corners with 8 Ag.", "Another structure of this formula, one built by analogy in space group Cmc2_1, lies 4 meV per atom above the crystal, which counts as a tie, and its volume is about 6% smaller.", "Without a U, the gap in r²SCAN of a compound with moments on an open d shell can be several times too narrow."]}, "run_times": {"relaxation_and_ground_state": ["The learned potential PET-MAD, first guess at the structure, which DFT may not use (12 atoms): 9 s on 4 vCPUs (AMD EPYC).", "r²SCAN single point, 11 runs: from 7 s (12 atoms, 36 k-points, light settings) to 38 s (12 atoms, 200 k-points, spin-polarised) on 4 vCPUs, summing to 4.1 min.", "r²SCAN single point, 2 runs (24 atoms, spin-polarised): 18 s (100 k-points) and 20 s (32 k-points, light settings) on 16 vCPUs (Intel Xeon).", "r²SCAN relaxation (12 atoms, 75 k-points, spin-polarised, 10 steps): 53 s on 16 vCPUs (Intel Xeon).", "r²SCAN single point with band energies, 3 runs (24 atoms, spin-polarised): from 18 s (16 k-points, bands at 11 k-points) to 34 s (100 k-points, bands at 17 k-points) on 16 vCPUs (Intel Xeon), summing to 84 s.", "r²SCAN+SOC single point with band energies (24 atoms, 16 k-points, bands at 11 k-points): 2.2 min on 16 vCPUs (AMD EPYC).", "Together these used 99 vCPU-minutes."]}}